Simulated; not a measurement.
{"series": "dmbd* (dmbd is 2,3-dimethylbutadiene, C6H10), on the clean faces of conductors", "what_changes": "the face", "about": "These values are gathered from the members' own records, and the series may have further members that aren't given here. A pair of members is compared in the methods that have both. The methods disagree on it if two put it in opposite orders, each by more than any stated margin, and it's otherwise too close to tell if one is within that margin. Signs are counted likewise. A percentage is null where the mean size is within the margin. Agreement between methods doesn't show that they're right.", "quantities": [{"quantity": "the energy of dmbd(g) → dmbd*, in eV", "methods_and_checks": ["Plane-wave PAW DFT. rev-vdW-DF2 made the structures and vibrations, from starts that learned potentials proposed, and r²SCAN+rVV10, optB88-vdW and RPBE are single points on those structures. optB88-vdW is close kin to rev-vdW-DF2, so their agreement shows little, and RPBE has no dispersion, so it binds large fragments too weakly. A star marks what is adsorbed. Each fragment is alone in its cell on a clean face, where a film that grows is crowded and rough. Energies are electronic, with no zero-point energy unless they say so. Against 9 binding energies of H, O and small molecules on Ru, Rh and Ir, derived from measurements, the mean absolute error was 0.33 eV (29% of the mean size) in rev-vdW-DF2, 0.49 (43%) in r²SCAN+rVV10, 0.33 (29%) in optB88-vdW and 0.29 (25%) in RPBE. In rev-vdW-DF2, all of them were too strong. RPBE's error is mostly that of NH₃ and two alkanes, which it binds too weakly or not at all. In rev-vdW-DF2, 7 differences between them of over 0.2 eV (0.61 on average) were 25% off, and 100% had the right sign. So rev-vdW-DF2 missed our pass mark (0.2 eV and 25%, with differences under 50% off and 85% right in sign). Trends between faces are barely tested. No measured case had a halogen, a precursor or a large ligand, or was on Mo or a compound."], "members": [{"member": "CsCl-type RuSi(110)", "rev-vdW-DF2": -1.52, "r²SCAN+rVV10": -1.63, "optB88-vdW": -1.41, "RPBE": 0.1}, {"member": "Ru(0001)", "rev-vdW-DF2": -2.54, "r²SCAN+rVV10": -2.95, "optB88-vdW": -2.28, "RPBE": -0.68}, {"member": "Ru(10-11)", "rev-vdW-DF2": -2.74, "r²SCAN+rVV10": -3.13, "optB88-vdW": -2.61, "RPBE": -1.04}, {"member": "Ru(10-15)", "rev-vdW-DF2": -3.17, "r²SCAN+rVV10": -3.59, "optB88-vdW": -3.1, "RPBE": -1.66}, {"member": "RuAl(100)", "rev-vdW-DF2": -2.01, "r²SCAN+rVV10": -1.93, "optB88-vdW": -2.09, "RPBE": -0.9}, {"member": "RuAl(110)", "rev-vdW-DF2": -2.27, "r²SCAN+rVV10": -2.45, "optB88-vdW": -2.17, "RPBE": -0.76}], "agreement": {"margin": 0.05, "all methods but RPBE": {"on_each_member's_sign": {"agree": 6, "disagree": 0}, "on_each_pair's_order": {"agree": 15, "disagree": 0}}, "all methods": {"on_each_member's_sign": {"agree": 5, "disagree": 1}, "on_each_pair's_order": {"agree": 12, "disagree": 3}}, "r²SCAN+rVV10 against rev-vdW-DF2": {"on_each_member's_sign": {"agree": 6, "disagree": 0}, "on_each_pair's_order": {"agree": 15, "disagree": 0}, "mean_difference": -0.238, "mean_absolute_difference_as_percent_of_the_mean_size": 11.2, "mean_absolute_difference_in_changes_between_members_as_percent_of_their_mean_size": 33.7}, "optB88-vdW against rev-vdW-DF2": {"on_each_member's_sign": {"agree": 6, "disagree": 0}, "on_each_pair's_order": {"agree": 15, "disagree": 0}, "mean_difference": 0.0983, "mean_absolute_difference_as_percent_of_the_mean_size": 5.3, "mean_absolute_difference_in_changes_between_members_as_percent_of_their_mean_size": 17.6}, "RPBE against rev-vdW-DF2": {"on_each_member's_sign": {"agree": 5, "disagree": 1}, "on_each_pair's_order": {"agree": 12, "disagree": 3}, "mean_difference": 1.55, "mean_absolute_difference_as_percent_of_the_mean_size": 65.3, "mean_absolute_difference_in_changes_between_members_as_percent_of_their_mean_size": 41.4}}}]}